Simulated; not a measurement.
{"fragment": "HCOOH", "formula": "CH2O2", "face": "Rh(100)", "about": "Part of a network of reactions for the thermal atomic layer deposition of Rh on itself. The slab was cut from the crystal at rev-vdW-DF2's lattice (a = 3.811 Å), and is 7.6 Å thick, with its lowest 60% of atoms held. In rev-vdW-DF2 its surface energy is 14% above that of the lowest face that was tried, (111). In rev-vdW-DF2's tests of this slab with Cl, CO and an adatom, a finer k-mesh than the energies' moved an energy of adsorption by up to 0.01 eV (0.6%), a wider cell (where the site was the same) by 0.007 eV (0.4%), and more held layers by 0.02 eV (1.1%), where the percentages are of those energies' mean size.", "method": "Plane-wave PAW DFT. rev-vdW-DF2 made the structures and vibrations, from starts that learned potentials proposed, and r²SCAN+rVV10, optB88-vdW and RPBE are single points on those structures. optB88-vdW is close kin to rev-vdW-DF2, so their agreement shows little, and RPBE has no dispersion, so it binds large fragments too weakly. A star marks what is adsorbed. Each fragment is alone in its cell on a clean face, where a film that grows is crowded and rough. Energies are electronic, with no zero-point energy unless they say so. The slab is Rh80, with its lowest 48 atoms held, in a cell of 1.16 nm² by 25 Å, with a dipole correction. Its k-mesh is 2×2 shifted for structures and 3×3 for energies, which are extrapolated from a Gaussian smearing of 0.2 eV. Each energy had a search for lower electronic states. rev-vdW-DF2's also tested for a magnet, and the other methods have spin only where it found one. Free molecules and solids were relaxed in rev-vdW-DF2 too, in cells and meshes of their own, and each method has one cutoff for them and the slab. Atoms count as bonded within 1.22 times the sum of their covalent radii plus 0.1 Å, and hollows of different stacking aren't told apart. Wavenumbers are with the slab held still, so by the reduced mass the stretch of a bond to one of its atoms is too low, by up to about half where that atom is much the lighter.", "search": "The learned potential PET-MAD relaxed 112 starts, which were made by docking it at random sites. It then tried 64 changes to the lowest. Another learned potential relaxed 144 more starts. DFT relaxed 5 of the proposed structures.", "known_errors": ["Against 9 binding energies of H, O and small molecules on Ru, Rh and Ir, derived from measurements, the mean absolute error was 0.33 eV (29% of the mean size) in rev-vdW-DF2, 0.49 (43%) in r²SCAN+rVV10, 0.33 (29%) in optB88-vdW and 0.29 (25%) in RPBE. In rev-vdW-DF2, all of them were too strong. RPBE's error is mostly that of NH₃ and two alkanes, which it binds too weakly or not at all. In rev-vdW-DF2, 7 differences between them of over 0.2 eV (0.61 on average) were 25% off, and 100% had the right sign. So rev-vdW-DF2 missed our pass mark (0.2 eV and 25%, with differences under 50% off and 85% right in sign). Trends between faces are barely tested. No measured case had a halogen, a precursor or a large ligand, or was on Mo or a compound.", "A random 75 early fragments were searched again, about three times as hard and from another seed. In rev-vdW-DF2 that found a state over 0.1 eV lower (3% of a mean formation energy) in 6 of them, by at most 0.8 eV. The larger ones among them had had about 50 to 65 starts on PET-MAD, where later ones have 112."], "first_starts_that_became_something_else_on_PET-MAD": {"COOH* + H*": 33}, "adsorption_energy_eV": {"reaction": "HCOOH(g) → HCOOH*", "rev-vdW-DF2": -0.79, "r²SCAN+rVV10": -0.98, "optB88-vdW": -0.82, "RPBE": -0.17, "range": "0.81 eV, 117% of their mean size (0.19 eV without RPBE)", "signs": "agree"}, "formation_energy_eV": {"reaction": "2 H2O(g) + CH4(g) → HCOOH* + 3 H2(g)", "rev-vdW-DF2": 1.18, "r²SCAN+rVV10": 1.28, "optB88-vdW": 1.08, "RPBE": 1.97, "range": "0.89 eV, 65% of their mean size (0.20 eV without RPBE)", "signs": "agree"}, "desorption": {"about": "Whole, by detailed balance with an ideal gas, assuming that every collision sticks with no barrier, on 15 sites a nm². It may react sooner. The adsorbate's atoms vibrate harmonically on a rigid slab, with imaginary modes and those under 50 cm⁻¹ raised to that, which understates the entropy of what is loosely bound.", "°C": [200, 300, 400], "rev-vdW-DF2_zero_point_change_on_adsorbing_eV": 0.01, "free_energy_of_adsorption_at_10_Pa_eV": {"rev-vdW-DF2": [0.38, 0.62, 0.86], "r²SCAN+rVV10": [0.19, 0.43, 0.67], "optB88-vdW": [0.35, 0.59, 0.82]}, "log10_rate_constant_per_s": {"rev-vdW-DF2": [8.2, 9.5, 10.4], "r²SCAN+rVV10": [6.1, 7.8, 9.0], "optB88-vdW": [7.8, 9.2, 10.1], "range": [2.1, 1.7, 1.4]}, "unbound_at_this_structure_or_too_weakly_bound_for_a_rate_in": ["RPBE"]}, "in_rev-vdW-DF2": {"bonded": "O to 1 Rh", "bonds_to_the_slab_Å": {"O1–Rh(s)": [2.15]}, "own_bonds_Å": {"O1–C2": 1.24, "C2–H3": 1.1, "C2–O4": 1.31, "O4–H5": 1.02}, "bader_charge_e": -0.02, "bader_charges_e": {"O1": -1.11, "C2": 1.57, "H3": 0.1, "O4": -1.1, "H5": 0.53}, "work_function_eV": {"clean": 5.37, "with_it": 4.8}, "d_band_centre_of_the_bonded_atoms_when_clean_eV": -1.69, "largest_move_of_a_slab_atom_Å": 0.11, "wavenumbers_cm-1": "26 58 63 135 235 253 651 666 972 1143 1297 1349 1598 2859 3009", "poses_and_their_eV_above_it_on_the_structures_mesh": [["O to 2 Rh; C to 1 Rh; O to 1 Rh", -0.02], ["O to 1 Rh", 0.0], ["O to 1 Rh (×2); C to 1 Rh", 0.07], ["O to 2 Rh; C to 1 Rh", 0.17]], "structure_Å": "O1 0.00 0.00 2.23; C2 0.60 0.63 3.11; H3 0.41 0.41 4.18; O4 1.48 1.58 2.94; H5 1.62 1.75 1.95; Rh(s) 0.22 0.23 0.11"}, "run_times": ["a search for a fragment's poses with the learned potential PET-MAD (85 atoms): 1,050 s on 16 vCPUs (Intel Xeon).", "relaxations with a learned potential, and not DFT (85 atoms): 27 s on one shared H100.", "rev-vdW-DF2 relaxation of a slab, 6 runs (80 to 85 atoms): 67 to 377 s each on 16 vCPUs (AMD EPYC, Intel Xeon).", "rev-vdW-DF2 single point on a slab, with a search for lower electronic states, 4 runs (80 to 85 atoms): 36 to 884 s each on 16 vCPUs (AMD EPYC, Intel Xeon).", "r²SCAN+rVV10 single point on a slab, with a search for lower electronic states, 2 runs (80 to 85 atoms): 157 to 286 s each on 16 vCPUs (AMD EPYC).", "optB88-vdW single point on a slab, with a search for lower electronic states, 2 runs (80 to 85 atoms): 129 to 168 s each on 16 vCPUs (Intel Xeon).", "RPBE single point on a slab, with a search for lower electronic states, 2 runs (80 to 85 atoms): 79 to 153 s each on 16 vCPUs (AMD EPYC, Intel Xeon).", "rev-vdW-DF2 force constants of an adsorbate by finite differences in the DFT code (85 atoms): 1,230 s on 16 vCPUs (Intel Xeon)."]}